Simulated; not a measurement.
{"formula": "Ba3Pt2Bi3", "space_group": "Cmcm", "property": "Bader charges", "method": {"name": "r²SCAN+rVV10, with Bader's analysis of the density", "program": "our DFT code", "known_error": "In our tests on over 100 crystals, our DFT code's and VASP's mean charges of an element differed by 0.01 e in the median, and by about 0.3 e at most, in perchlorates, where our DFT code's match a calculation with all the electrons."}, "notes": ["Sites are numbered by element in the order of the structure's list, and are given only where an element's atoms differ by 0.05 e or more.", "A Bader charge is not an oxidation state: in a salt it's usually smaller, and in an alloy it also counts how the atoms share the space.", "Our own script averages the atoms' charges, and gives any maximum of the density on a bond between two like atoms of a non-metal or metalloid to those atoms.", "Electrons between the atoms, as in an electride, count as an atom's unless the density has a maximum there.", "The values leave out spin–orbit coupling."], "structure": {"cell": {"a": 4.893, "b": 12.238, "c": 16.617}, "sites": [["Ba", "4c", 0, 0.1294, 0.25], ["Ba", "8f", 0, 0.4176, 0.1094], ["Pt", "8f", 0, 0.2978, 0.6], ["Bi", "4c", 0, 0.825, 0.25], ["Bi", "8f", 0, 0.14, 0.033]], "relaxed_in": "r²SCAN+rVV10", "starting_structure": "a calculated one from the Alexandria database"}, "values": {"mean_charges_e": {"Ba": 1.22, "Pt": -1.16, "Bi": -0.45}, "charges_of_unlike_sites_e": {"Bi1": -0.96, "Bi2": -0.19}, "mean_basin_volumes_Å3": {"Ba": 28.5, "Pt": 29.8, "Bi": 34.5}}, "ground_state": {"method": "r²SCAN+rVV10", "program": "our DFT code", "energy_above_hull_meV_per_atom": 36, "magnetic_order": "none"}, "run_times": {"this_property": ["Our DFT code, r²SCAN+rVV10 single point with Bader charges (16 atoms, 192 k-points): 22 s on 16 vCPUs (AMD EPYC)."]}}